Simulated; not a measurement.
{"step": "MoCl4* → MoCl3* + Cl*", "covered_by": "B*, 18 in the cell, or 16.2 a nm²", "face": "Mo(321)", "about": "Part of a network of reactions for the thermal atomic layer deposition of Mo on itself. The slab was cut from the crystal at rev-vdW-DF2's lattice (a = 3.149 Å), and is 8.2 Å thick, with its lowest 45% of atoms held. It has narrow (110) terraces, between close-packed steps. In rev-vdW-DF2's tests of this slab with Cl, CO and an adatom, a finer k-mesh than the energies' moved an energy of adsorption by up to 0.02 eV (0.9%), a wider cell (where the site was the same) by 0.010 eV (0.5%), and more held layers by 0.007 eV (0.4%), where the percentages are of those energies' mean size.", "method": "Plane-wave PAW DFT in our DFT code. rev-vdW-DF2 made the structures and vibrations, from starts that learned potentials proposed, and r²SCAN+rVV10, optB88-vdW and RPBE are single points on those structures. optB88-vdW is close kin to rev-vdW-DF2, so their agreement shows little. RPBE has no dispersion, so it binds large fragments too weakly, to the slab and to each other. A star marks what is adsorbed. Energies are electronic, with no zero-point energy unless they say so. PET-MAD ran with D3 dispersion. The slab is Mo66, with its lowest 30 atoms held, in a cell of 1.11 nm² by 27.5 Å, with a dipole correction. Its k-mesh is 2×2 shifted for structures and 3×3 for energies, which are extrapolated from a Gaussian smearing of 0.2 eV. Each energy had a search for lower electronic states. rev-vdW-DF2's also tested for a magnet, and the other methods have spin only where it found one. In a bond or a structure the slab's atoms are marked (s) and the layer's (l), and z is from the slab's highest atom under the layer alone. Atoms count as bonded within 1.22 times the sum of their covalent radii plus 0.1 Å, and hollows of different stacking aren't told apart. Wavenumbers are with the slab held still, so by the reduced mass the stretch of a bond to one of its atoms is too low, by up to about half where that atom is much the lighter. The layer is held still too, so the stretch of a heavy atom's bond to one of its light atoms can be several times too low. The layer serves as the surface. Its atoms stay near their places in the lowest arrangement found in which all touch the slab, and none of the slab's moves by over about 1.8 Å. Each energy is taken against that layer alone. Whatever the equation names is added to the whole layer. Whether such a layer would form, or last at a process's temperature, isn't tested here. Each reactant and product is at its lowest found, in a cell of its own with the whole layer.", "the_layer_alone_in_rev-vdW-DF2": {"copies_by_their_bonds": {"B to 3 Mo": 10, "B to 4 Mo": 6, "B to 5 Mo": 2}, "contacts_of_bonding_length_between_copies": {"B–B": 26}, "it_rebuilds_the_face": "It moves atoms of the slab by up to about 1.2 Å."}, "search": "The learned potential PET-MAD began 18 scans and 40 guesses with the bonds half made, and refined the lowest. DFT tried 3 of its lowest paths, and a lower one may exist. Moves between sites are taken to be faster than the step.", "known_errors": ["Against 15 barriers of small molecules on Ru, Rh, Ir and NiAl, derived from measurements (three are those of functionals that match molecular beams, one of them RPBE), the mean absolute error was 0.41 eV (46% of the mean size) in rev-vdW-DF2, 0.50 (55%) in r²SCAN+rVV10, 0.35 (39%) in optB88-vdW and 0.16 (18%) in RPBE. On average rev-vdW-DF2 put the 7 from the gas 0.56 eV (77%) too low, the 5 splittings on the surface 0.29 eV (31%) too low and the 3 recombinations 0.28 eV (22%) too high. In rev-vdW-DF2, 29 differences between them of over 0.2 eV (0.87 on average) were 58% off, and 86% had the right sign. So rev-vdW-DF2 missed our pass mark (0.2 eV and 25%, with differences under 50% off and 85% right in sign). RPBE met it. Trends between faces are barely tested. No measured case had a halogen, a precursor or a large ligand, or was on Mo or a silicide.", "In all 26 whole reactions that were checked against tabulated enthalpies (of metal halides, carbonyls and RuO₄), all four methods put the way from the gaseous precursor to the film too far uphill, by a mean 1.6 to 1.9 eV a molecule (47% to 57% of the mean size). Their spread doesn't show this error, and how it's shared among the steps is unknown.", "That check is of clean faces. Among spectators only two values were checked, water's binding among O on Ru and CO's barrier to burning among O on Rh (with 0.44 of a layer, against the measured 0.5), and the mean absolute error was 0.18 eV (20% of the mean size) in rev-vdW-DF2, 0.33 (37%) in r²SCAN+rVV10, 0.18 (21%) in optB88-vdW and 0.27 (30%) in RPBE. These are too few for a pass.", "A lower arrangement may exist. A fragment that is no step's reactant has seldom had such a start.", "Of 161 random states and tops on covered faces, a search twice as long from another seed found one lower by over 0.1 eV for 29 (18%), by 1.12 eV at most, and only a higher one for 25. It found one for 1 of the 2 that had none.", "In 14 random cases with no spin in the narrower cells, VASP's r²SCAN+rVV10 gave the saddles' heights over their two ends within 0.008 eV of this program's on average (1.0% of their mean size), and 0.04 eV at worst."], "outcome": "The top is a saddle that was converged on DFT's forces, with a negative curvature along its mode. DFT relaxations from its two sides gave the structures before and after it. Those could stop at 0.05 eV/Å, so either may be a shelf and no true minimum.", "top_above_the_free_molecule_eV": {"covered": {"rev-vdW-DF2": -3.73, "r²SCAN+rVV10": -3.46, "optB88-vdW": -3.63, "RPBE": -1.66, "range": "2.07 eV, 66% of their mean size (0.27 eV without RPBE)", "signs": "agree"}, "clean": {"rev-vdW-DF2": -5.91, "r²SCAN+rVV10": -6.16, "optB88-vdW": -5.82, "RPBE": -3.73}}, "rise_of_the_top_from_the_clean_face_eV": {"rev-vdW-DF2": 2.17, "r²SCAN+rVV10": 2.7, "optB88-vdW": 2.2, "RPBE": 2.06, "range": "0.64 eV, 28% of their mean size (0.53 eV without RPBE)", "signs": "agree"}, "in_rev-vdW-DF2": {"apart": {}, "along_the_path": {"before": {"eV_against_the_top_on_the_structures_mesh": -0.09, "parting_Mo1–Cl5_Å": 2.61, "bonded": "Mo to 2 B and 4 Mo; Cl to 1 B; Cl to 1 Mo (×2); Cl to 2 Mo"}, "top": {"eV_against_the_top_on_the_structures_mesh": 0.0, "parting_Mo1–Cl5_Å": 2.97, "bonded": "Mo to 2 B and 4 Mo; Cl to 1 B; Cl to 1 Mo (×2); Cl to 2 Mo"}, "after": {"eV_against_the_top_on_the_structures_mesh": -0.67, "parting_Mo1–Cl5_Å": 4.45, "bonded": "Mo to 4 B and 4 Mo; Cl to 1 B; Cl to 1 Mo (×2); Cl to 3 Mo"}}, "at_the_top": {"bonds_to_the_slab_Å": {"Mo1–B(l)": [2.14, 2.23], "Mo1–Mo(s)": [2.79, 2.79, 3.01, 3.19], "Cl2–B(l)": [1.92], "Cl3–Mo(s)": [2.42], "Cl4–Mo(s)": [2.43], "Cl5–Mo(s)": [2.49, 2.64]}, "own_bonds_Å": {"Mo1–Cl2": 2.77, "Mo1–Cl3": 2.67, "Mo1–Cl4": 2.45, "Mo1–Cl5": 2.97}, "bader_charge_e": -1.23, "bader_charges_e": {"Mo1": 0.94, "Cl2": -0.6, "Cl3": -0.54, "Cl4": -0.51, "Cl5": -0.52}, "work_function_eV": {"the_layer_alone": 5.0, "with_it": 5.34}, "structure_Å": "Mo1 0.00 0.00 1.10; Cl2 -2.08 1.50 2.16; Cl3 -1.08 -1.90 2.63; Cl4 1.17 1.75 2.36; Cl5 2.77 -1.03 1.39; Mo(s) -1.19 1.45 -1.25; Mo(s) 0.95 -0.14 -1.52; Mo(s) 1.57 2.02 -0.02; Mo(s) -1.67 -2.63 0.41; B(l) 0.47 -1.80 -0.11; B(l) -0.92 -0.85 -0.63; B(l) -2.82 1.50 0.39; Mo(s) 2.68 -2.04 -1.04; Mo(s) 3.76 0.30 -0.47"}}, "notes": ["In rev-vdW-DF2 the minimum just before the top lies 0.31 eV below the lowest state that the reactant's own search found, so no energy or rate is taken from that state."], "run_times": ["a search for a fragment's layers with the learned potential PET-MAD (92 atoms): 2,033 s on 16 vCPUs (AMD EPYC).", "anneals by molecular dynamics, and relaxations with a learned potential, and not DFT (84 atoms): 122 s on one shared H100.", "relaxations with a learned potential, and not DFT (84 atoms): 2 s on one shared H100.", "rev-vdW-DF2 relaxation of a slab in our DFT code, 5 runs (84 atoms): 94 to 237 s each on 16 vCPUs (AMD EPYC, Intel Xeon).", "rev-vdW-DF2 single point on a slab in our DFT code, with a search for lower electronic states, 4 runs (84 to 89 atoms): 67 to 704 s each on 16 vCPUs (AMD EPYC, Intel Xeon).", "a search for a fragment's poses with the learned potential PET-MAD (89 atoms): 1,058 s on 16 vCPUs (Intel Xeon).", "a search for a step's saddles with the learned potential PET-MAD (89 atoms): 908 s on 16 vCPUs (Intel Xeon).", "rev-vdW-DF2 search for a saddle and its ends in our DFT code, with the learned potential PET-MAD choosing the steps (89 atoms): 1,137 s on 16 vCPUs (Intel Xeon).", "r²SCAN+rVV10 single point on a slab in our DFT code, with a search for lower electronic states, 2 runs (84 to 89 atoms): 250 to 256 s each on 16 vCPUs (AMD EPYC).", "optB88-vdW single point on a slab in our DFT code, with a search for lower electronic states, 2 runs (84 to 89 atoms): 82 to 102 s each on 16 vCPUs (AMD EPYC, Intel Xeon).", "RPBE single point on a slab in our DFT code, with a search for lower electronic states, 2 runs (84 to 89 atoms): 118 to 131 s each on 16 vCPUs (Intel Xeon).", "rev-vdW-DF2 force constants of an adsorbate by finite differences in our DFT code (89 atoms): 609 s on 16 vCPUs (AMD EPYC)."]}